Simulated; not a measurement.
{"formula": "Sc4FeZn", "space_group": "C2/c", "property": "magnetic ground state among collinear orders", "method": {"name": "r²SCAN", "program": "dft", "known_error": "On metals of V to Ni other than oxides and halides in our tests, it told rightly whether a magnet has a net moment or is an antiferromagnet in 82 of 96, made strong magnets' net moments 14% too large on average, and gave moments to 13 of 22 that have no magnetic order. Its competing phases and elements may have used any of our builds. Put on one zero, their energies agreed within 0.13 meV per atom in nine of ten, but about one magnetic run in fifty ended in another state."}, "notes": ["The moments are spins alone, and a site's is that within a sphere whose radius is about 0.4 of its atom's shortest bond.", "A label such as Sc1 counts that element's sites, in the structure's order.", "r²SCAN puts the magnetic metals Cr, Fe and Co too low in energy beside many of their compounds, so one that has been made can seem unstable, most of all where that element is among its competing phases.", "Plain r²SCAN's moments in the antiferromagnetic metals that we tested were about right where the measured ones are large, but 1 to 2 μB too high where those are about 2 μB or less. Plain r²SCAN also gives moments, small or large, to many metals that have no magnetic order."], "caution": "Some of these results are doubtful; see the notes after them.", "structure": {"cell": {"a": 7.939, "b": 11.758, "c": 5.532, "beta": 107.2}, "sites": [["Sc", "8f", 0.1039, 0.1752, 0.0463], ["Sc", "8f", 0.2128, 0.4207, 0.39], ["Fe", "4e", 0, 0.0015, 0.25], ["Zn", "4e", 0, 0.6266, 0.25]], "relaxed_in": "r²SCAN", "starting_structure": "a calculated one from the Alexandria database"}, "values": {"magnetic_order": "antiferromagnetic", "kind_of_order_is_decided_in_this_method": true, "net_moment_μB_per_formula_unit": 0.0, "site_moments_μB": {"Sc1": [0.28, -0.28], "Sc2": [0.37, -0.37], "Fe": [1.86, -1.86]}, "list_of_orders": [{"order": "the ground state's order (spins opposed in none of the Fe–Fe pairs at 2.76 Å and all at 7.10 Å)", "energy_meV_per_magnetic_atom": -9.7}, {"order": "spins opposed in none of the Fe–Fe pairs at 2.76 Å and half at 7.10 Å", "energy_meV_per_magnetic_atom": -2.6}, {"order": "parallel spins on Fe", "energy_meV_per_magnetic_atom": 0}, {"order": "spins opposed in half of the Fe–Fe pairs at 2.76 Å and half at 7.10 Å", "energy_meV_per_magnetic_atom": 65}, {"order": "spins opposed in all of the Fe–Fe pairs at 2.76 Å and all at 7.10 Å", "energy_meV_per_magnetic_atom": 109}]}, "ground_state": {"method": "r²SCAN", "program": "dft", "energy_above_hull_meV_per_atom": 96}, "notes_on_the_results": {"notes": ["By their coarse meshes of k-points, the list's energies can be several meV off.", "Spins are parallel out to 5.53 Å, and opposed in all of the Fe–Fe pairs at 7.09 Å and in all at 7.15 Å. The spins form alternating (010) layers, 5.9 Å apart.", "This is the lowest state found from 17 collinear starts. The list's distances and energies, per Fe, are from rougher runs with fewer k-points, on the structure relaxed from parallel spins. With the two compared states relaxed and with the full k-points, this state lies 11.5 meV per Fe below the state whose large Fe spins are parallel. The list leaves out further states, from +71 up."]}}